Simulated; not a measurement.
{"formula": "AgMoF6", "space_group": "P-1", "property": "orbital make-up of the electronic states", "method": {"name": "r²SCAN+U (U = 2.7 eV on Mo), with Löwdin's projections of the states", "program": "our DFT code", "known_error": "In our tests on eleven compounds of Cr to Ni, VASP's U, which acts on other orbitals than our DFT code's, gave the d states 1 to 9 points more of the valence edge, in one made the lowest empty state another band's, and moved the d states' centre up by up to 0.4 eV and the anion's p down by up to 0.6 in the five where those were compared, while another choice of orbitals often changes a share by 10 to 60% of itself."}, "notes": ["Our DFT code projects the states on free atoms' orbitals, made orthogonal by Löwdin's method, and our own script averages over energy, so counts and shares are approximate.", "A shell's centre is the mean energy of the middle 80% of its filled states, over all its element's atoms, and its marks are the means around their 10% and 90% points. Its count includes its share of the bonds, so a formally empty shell has one too.", "What a shell has below the lowest energy that is counted, as in the 2s bands of N, O and F, is left out, so its count can be short.", "Energies are from the valence-band top, and states are counted down to −12 eV. A shell may have gaps between its marks, so its centre is a mean and needn't be a level. Weight in a distant band can pull a mark far out, and the centre too.", "The U lowers the filled states of the shell that it acts on and raises the empty ones, so these figures depend on its size.", "The shares of the highest filled and the lowest empty state are means over any states that are degenerate with them. Those within 0.3 eV can differ, since a flatter band nearby can outweigh that state.", "The rest of the states lies in shells that aren't named, such as most elements' outer s, or in no orbital, as between the atoms. Most metals' empty p shells aren't projected on, so their neighbours' counts and shares take in part of that weight.", "The remaining notes are on the crystal's structure and ground state.", "The gap in r²SCAN+U may be too narrow, but a U on Mo or W can also open a gap in a crystal that is really a metal.", "r²SCAN+U can choose the wrong magnetic order, or give one to a crystal that really has none.", "A U can give moments to a compound with one d electron that really has none, as it does the metal SrVO₃, and VO₂, whose ions really pair."], "caution": "The crystal's structure or ground state is in some doubt; see the notes after the results.", "structure": {"cell": {"a": 5.108, "b": 5.257, "c": 6.091, "alpha": 116.05, "beta": 90.23, "gamma": 118.69}, "sites": [["Ag", "1a", 0, 0, 0], ["Mo", "1f", 0.5, 0, 0.5], ["F", "2i", 0.122, 0.8403, 0.2884], ["F", "2i", 0.287, 0.8503, 0.7178], ["F", "2i", 0.4366, 0.5746, 0.2909]], "relaxed_in": "r²SCAN+U (U = 2.7 eV on Mo)", "starting_structure": "a guess, made by putting other elements into another crystal's structure, and relaxing or resizing it with learned potentials"}, "values": {"filled_shells": {"Ag 4d": {"electrons_per_atom": 9.9, "centre_eV": -1.14, "lower_mark_eV": -2.3, "upper_mark_eV": -0.6}, "Mo 4d": {"electrons_per_atom": 3.1, "centre_eV": -5.78, "lower_mark_eV": -7.4, "upper_mark_eV": -0.6}, "F 2p": {"electrons_per_atom": 5.5, "centre_eV": -4.87, "lower_mark_eV": -6.8, "upper_mark_eV": -3.7}}, "shares_within_0.3_eV_of_the_valence_band_top_percent": {"Ag 4d": 36, "F 2p": 33, "Mo 4d": 29, "the rest": 3}, "shares_within_0.3_eV_of_the_conduction_band_bottom_percent": {"Mo 4d": 67, "F 2p": 27, "Ag 4d": 1, "the rest": 5}, "shares_of_the_highest_filled_state_percent": {"F 2p": 35, "Ag 4d": 34, "Mo 4d": 29, "the rest": 2}, "shares_of_the_lowest_empty_state_percent": {"Mo 4d": 67, "F 2p": 26, "the rest": 7}, "other_spins_edge_below_the_valence_band_top_eV": 0.49, "other_spins_edge_above_the_conduction_band_bottom_eV": 0.59, "top_and_bottom_have_opposite_spins": false}, "ground_state": {"method": "r²SCAN+U", "program": "our DFT code", "energy_above_hull_meV_per_atom": 0, "magnetic_order": "ferromagnetic", "kind_of_order_is_decided_in_this_method": false}, "notes_on_the_results": {"notes": ["The remaining notes are on the crystal's structure and ground state.", "The magnetic order is undecided, since the lowest states are too close to rank with confidence.", "The gap depends on the order: in r²SCAN+U and on the same k-points, another state, with opposed spins and no net moment, has a gap that is 0.24 eV wider.", "The electrons with a U may settle in several states, and this is the lowest that a search found in this cell."]}, "run_times": {"this_property": ["Our DFT code, r²SCAN+U single point with density of states (8 atoms, 180 k-points, 1,859-point k-mesh for the density of states, spin-polarised): 49 s on 16 vCPUs (AMD EPYC)."]}}